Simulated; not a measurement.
{"formula": "Mg2FeRh4Sn", "space_group": "P4/mmm", "property": "relaxed structure and formation energy", "method": {"name": "r²SCAN", "program": "dft", "known_error": "On magnetic metals in our tests, it missed measured formation enthalpies by 0.08 eV per atom and volumes by 2% on average. Its competing phases and elements may have used any of our builds. Put on one zero, their energies agreed within 0.13 meV per atom in nine of ten, but about one magnetic run in fifty ended in another state."}, "notes": ["A learned potential took the relaxation's first steps, and DFT finished it. No distortion of lower symmetry was looked for, except any that an order of spins or orbitals brings, so the crystal may be unstable against one.", "The values with spin–orbit coupling rest on a further run, with no atom moved and the spins started along c. All the others leave it out.", "The hull is built from a list of measured and predicted phases of these elements, in the same method. Most of those were relaxed by a learned potential and then loosely by DFT, which in a few left the potential's cell as it was.", "In our tests the cohesive energies of 22 transition metals missed by 0.4 eV per atom on average, and a compound carries its elements' errors in proportion.", "The states at the Fermi level are averaged over about 0.1 eV.", "A label such as Mg1 counts that element's sites, in the structure's order.", "Our list of phases has no other structure of this formula, so none was compared.", "r²SCAN puts the magnetic metals Cr, Fe and Co too low in energy beside many of their compounds, so one that has been made can seem unstable, most of all where that element is among its competing phases. In our tests, the formation energies of CoSb, Co₂P, Zr₂Co, HfCo₂, FeGe, FeSi and Cr₃Si lay about 0.1 to 0.2 eV per atom above measured ones, but those of Pt's alloys with Cr or Fe (CrPt₃, FePt, FePt₃ and Fe₃Pt) lay about as far below. r²SCAN puts grey tin, the reference for Sn, about 0.1 eV per atom too far below white tin, the metal (against the real difference in Mehl et al., arXiv:2010.07168). So a metal's formation energy can be about 0.1 eV too high for each Sn atom, as our fit to measured intermetallics also finds, with a wide scatter. That changes its energy above the hull only where elemental Sn is a competing phase.", "r²SCAN can give a metal moments that are too large, or that the real one lacks, and can choose the wrong order."], "values": {"formation_energy_eV_per_atom": -0.534, "energy_above_hull_meV_per_atom": 24, "cohesive_energy_eV_per_atom": 4.67, "band_gap_eV": 0.0, "states_at_fermi_level_per_eV_per_atom": 0.21, "unenhanced_sommerfeld_coefficient_mJ_per_K2_per_mol_of_atoms": 0.5, "density_g_per_cm3": 8.97, "volume_Å3_per_atom": 14.69, "magnetic_order": "ferromagnetic", "kind_of_order_is_decided_in_this_method": true, "net_moment_μB_per_formula_unit": 4.61, "formation_energy_with_spin_orbit_eV_per_atom": -0.53, "band_gap_with_spin_orbit_eV": 0.0, "states_at_fermi_level_with_spin_orbit_per_eV_per_atom": 0.21, "dimensions_of_bonding": 3, "is_polar": false, "nearest_neighbours_Å": {"Fe–Rh": 2.64, "Mg–Rh": 2.64, "Rh–Sn": 2.7}, "neighbours": {"Mg1": "8 Rh at 2.70 Å, 4 Sn at 3.08 Å and 2 Fe at 3.09 Å", "Mg2": "8 Rh at 2.64 Å, 4 Fe at 3.08 Å and 2 Sn at 3.09 Å", "Fe": "8 Rh at 2.64 Å and 6 Mg (4 at 3.08 and 2 at 3.09 Å)", "Rh": "4 Mg (2 at 2.64 and 2 at 2.70 Å), 2 Fe at 2.64 Å, 2 Sn at 2.70 Å and 5 Rh (1 at 2.99 and 4 at 3.08 Å)", "Sn": "8 Rh at 2.70 Å and 6 Mg (4 at 3.08 and 2 at 3.09 Å)"}, "lowest_mixture_of_other_formulas": [{"formula": "Mg2Rh3Sn", "space_group": "P-3m1", "share_of_atoms": 0.5, "formation_energy_eV_per_atom": -0.664, "structure_is_from": "OQMD"}, {"formula": "MgFe3Rh4", "space_group": "R-3m", "share_of_atoms": 0.333, "formation_energy_eV_per_atom": -0.345, "structure_is_by_analogy": true}, {"formula": "MgRh2Sn", "space_group": "Fm-3m", "share_of_atoms": 0.167, "formation_energy_eV_per_atom": -0.668, "structure_is_from": "the Materials Project"}], "energy_above_that_mixture_meV_per_atom": 24}, "structure": {"cell": {"a": 4.359, "c": 6.186}, "sites": [["Mg", "1a", 0, 0, 0], ["Mg", "1d", 0.5, 0.5, 0.5], ["Fe", "1b", 0, 0, 0.5], ["Rh", "4i", 0, 0.5, 0.2581], ["Sn", "1c", 0.5, 0.5, 0]], "relaxed_in": "r²SCAN", "before_relaxation": {"source": "a calculated one from the Open Quantum Materials Database", "space_group": "P4/mmm", "cell": {"a": 4.397, "c": 6.229}, "sites": [["Mg", "1a", 0, 0, 0], ["Mg", "1d", 0.5, 0.5, 0.5], ["Fe", "1b", 0, 0, 0.5], ["Rh", "4i", 0, 0.5, 0.2582], ["Sn", "1c", 0.5, 0.5, 0]]}}, "notes_on_the_results": {"notes": ["The formation energy is relative to hcp Mg, ferromagnetic bcc Fe, fcc Rh and grey Sn."]}, "run_times": {"relaxation_and_ground_state": ["The learned potential PET-OMat, first guess at the structure, which DFT may not use (8 atoms): 11 s on 4 vCPUs (AMD EPYC).", "r²SCAN single point, 11 runs: from 4 s (8 atoms, 72 k-points, spin-polarised) to 29 s (8 atoms, 720 k-points, spin-polarised) on 4 vCPUs (AMD EPYC), summing to 3.1 min.", "r²SCAN single point, 4 runs (spin-polarised): from 15 s (32 atoms, 98 k-points, light settings) to 19 s (16 atoms, 384 k-points) on 16 vCPUs (AMD EPYC), summing to 66 s.", "r²SCAN relaxation, 3 runs (spin-polarised): from 9 s (8 atoms, 720 k-points, 4 steps) to 18 s (16 atoms, 243 k-points, 4 steps) on 16 vCPUs (AMD EPYC), summing to 38 s.", "r²SCAN relaxation (16 atoms, 243 k-points, spin-polarised, 4 steps): 2.2 min on 16 vCPUs (AMD EPYC).", "r²SCAN single point, 2 runs (16 atoms, 384 k-points, spin-polarised): 59 to 61 s each on 16 vCPUs (AMD EPYC).", "r²SCAN single point with band energies (8 atoms, 720 k-points, bands at 186 k-points, spin-polarised): 15 s on 16 vCPUs (AMD EPYC).", "r²SCAN single point with density of states (8 atoms, 245 k-points, 1,960-point k-mesh for the density of states, spin-polarised): 11 s on 16 vCPUs (AMD EPYC).", "r²SCAN+SOC single point with density of states (8 atoms, 245 k-points, 1,960-point k-mesh for the density of states): 25 s on 16 vCPUs (AMD EPYC).", "Together these used 2.0 vCPU-hours."]}}